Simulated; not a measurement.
{"formula": "CdGeAs2", "space_group": "I-42d", "property": "core-level binding energy in X-ray photoemission", "of": {"line": "As 3d5/2"}, "method": {"name": "HSE06 without the valence electrons' spin–orbit coupling, with a core electron taken out of one atom in a supercell of 64 atoms, and the valence electrons relaxed (ΔSCF)", "program": "dft", "known_error": "In our tests without moments, this calculation in HSE06 put 15 measured lines of elements past Ti too low by 0.4 to 2.8 eV, so only differences between one element's crystals should be set against measurements."}, "notes": ["The hole leaves the supercell charged. The DFT code adds 0.12 eV for its periodic images, with the electrons' permittivity of 14.2 to 16.0 that it gives in r²SCAN.", "Counted from the valence band's top, an energy tells as much of that top as of the atom's charge, and a spectrum that is counted from the Fermi level would lie higher.", "The energies are the calculation's own, with no measured line to set their scale. In the supercell, the DFT code's search for a lower state of the electrons was off. Satellites, vibrations and surfaces are left out."], "caution": "The crystal's structure or ground state is in some doubt; see the notes after the results.", "values": {"binding_energy_from_the_valence_band_top_eV": 40.2, "counted_from": "the valence band's top"}, "structure": {"cell": {"a": 5.957, "c": 11.236}, "sites": [["Cd", "4a", 0, 0, 0], ["Ge", "4b", 0, 0, 0.5], ["As", "8d", 0.2784, 0.25, 0.125]], "relaxed_in": "r²SCAN+rVV10", "starting_structure": "a calculated one from the Materials Project"}, "ground_state": {"method": "r²SCAN+rVV10", "program": "dft", "energy_above_hull_meV_per_atom": 0, "magnetic_order": "none"}, "notes_on_the_results": {"notes": ["The same calculation in plain r²SCAN gives 41.26 eV. Part of that difference is the core's own, and alike in all of the element's crystals.", "The remaining notes are on the crystal's structure and ground state.", "In r²SCAN+rVV10, a gap as narrow as this crystal's is often half the real one, or less."]}, "run_times": {"this_property": ["HSE06 single point (8 atoms, 72 k-points): 29 s on 16 vCPUs (AMD EPYC).", "r²SCAN DFPT permittivity and Born charges with their ground state (8 atoms, 200 k-points, further k-points of its own for the field's response): 81 s on 16 vCPUs (AMD EPYC).", "pydefect, image-charge correction: 2 s on 4 vCPUs (AMD EPYC).", "HSE06 ΔSCF core-level binding energy from a ground state and a spin-polarised core-hole run (64 atoms, 9 k-points): 63 min on 32 vCPUs (Intel Xeon).", "r²SCAN+rVV10 single point (8 atoms, 72 k-points): 10 s on 4 vCPUs (AMD EPYC).", "r²SCAN single point (8 atoms, 72 k-points): 9 s on 4 vCPUs (AMD EPYC).", "r²SCAN ΔSCF core-level binding energy from a ground state and a spin-polarised core-hole run (64 atoms, 9 k-points): 4.1 min on 16 vCPUs (AMD EPYC).", "Together these used 35 vCPU-hours."]}}